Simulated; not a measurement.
{"material": "amorphous SiO₂/largely crystalline HfO₂ with an oxide layer of La, at 10.9×10¹⁴ cations/cm²", "family": "thinner and thicker dipole layers between amorphous silica and largely crystalline hafnia", "design": {"dopant": "La", "codopant": null, "share": 50, "cations": 12}, "added_cations_1e14_per_cm2": {"La": 10.88}, "method": "Learned potentials made this structure. NEP89 quenched the two films, and PET-MAD relaxed them, and then, with every mass set to 25 u, melted the middle of the stack at 5000 K, held it at 3200 K for 4.5 ps, cooled it to 1400 K in 9 ps and then to 100 K, and relaxed it. r²SCAN at 500 eV (PAW, Γ point, dipole correction) then relaxed it for up to 12 steps, towards 0.12 eV/Å. Atoms tagged 0 stayed where the potentials put them, and those tagged 2 moved as one body. The undoped stacks' and crystalline oxides' values were calculated beforehand in the DFT code, with the same PAW files. A threshold shift is the vacuum step of a blank, which is the same stack with a layer of HfO₂, less this stack's. The blank's layer has as many cations as this one. What HSE06 adds to the blank is taken from a blank with eight. No cell was tested for whether bonds still join the silica to the hafnia.", "check_against_measurements": "At this dose the method failed its check. With La, Al and Y, mean shifts from the blank were 0.37 V off, where predicting no shift gives 0.29, though the three came out in the measured order. From the stack with no layer, which wasn't the check's zero, they were 0.20 V off. The measured values were interpolated or scaled from other doses, and the other elements and quantities are unchecked at this one. Measured with La alone, in other stacks: −55 mV for each 10¹⁴/cm² (Suarez-Segovia et al., IEEE Electron Device Letters), and −0.35 V from a cap of unknown dose (Sato et al., VLSI Symposium 2008).", "limits": "There is no silicon channel, gate metal or fixed charge, and the layer was put at the interface by hand. The potentials have no explicit long-range electrostatics. PET-MAD's energies favour large dipoles more than r²SCAN's do, so it probably exaggerates differences between layers. The slab's free faces can set its gap. The melt's height is fixed by an assumed volume for each oxide, which the added thickness mostly repeats.", "note": "This is one small glass. Its step scatters from glass to glass by 0.6 to 1.2 V, depending on the layer, so only the mean of many is a prediction. A state's shares are as the DFT code divides it among the atoms, and another division would give other shares.", "zero_of_the_shifts": "The blank only adds HfO₂ to HfO₂, which should shift nothing, yet its vacuum step lies 0.41 ± 0.05 V from that of the stack with no layer, for an unknown cause. So the zero of these shifts is unsure by about that much, and those from the blank were mostly more negative than the measured ones.", "threshold_shift_of_all_cells_V": {"mean": -0.911, "standard_error": 0.063, "cells": 128, "mean_from_the_stack_with_no_layer": -0.501}, "r2SCAN": {"vacuum_step_hafnia_less_silica_eV": -0.544, "slab_gap_eV": 3.955, "highest_filled_state_shares": {"O": 0.94, "Si": 0.02, "Hf": 0.0, "La": 0.03}, "lowest_empty_state_shares": {"O": 0.44, "Si": 0.0, "Hf": 0.52, "La": 0.04}, "threshold_shift_V": -1.339, "largest_force_left_eV_per_angstrom": 1.792, "dopants": {"La": {"effective_coordination_number": 5.66, "oxygen_bond_angstrom": 2.447, "share_of_its_oxygens_on_Si": 0.47, "share_of_its_oxygens_on_Hf": 0.51}}, "Si_O_Si_bridges": 40, "oxygens_on_one_Si": 16, "O_O_bonds": 0}, "structure_from_the_learned_potentials": {"cell_angstrom": [10.5, 10.5, 31.0], "elements": "O O O Si O O O Si Si Si O O O O Si O O O O O O O O O O Si Si O O O Si Si O Si O O Si O O O Si Si Si O Si O O Si O O O O O O O O Si O Si O O Si Si O Si O Si Si O Si O O O Hf O O Hf O O Hf O O O Hf O O Hf Hf Hf O O Hf Hf O O O Hf Hf O O O O O O O Hf O Hf Hf Hf O O O O O O O Hf O O Hf O O Hf O Hf O O O Hf Hf O Hf O O O O O O O O Hf Hf O O O La O La O La La O O O La La La O La La O O O O O O La O O O O La La", "tags": "100111011010110110000010100110101110001000001010011100100010110000110111221221111112122221112211212222122111121212221111221121111111212112222121111111111111111111111111111111", "positions_angstrom": [[7.9, 0.057, 12.205], [8.244, 7.063, 5.155], [1.873, 1.411, 6.974], [2.556, 5.096, 11.211], [9.568, 6.274, 12.925], [2.548, 6.212, 10.06], [1.326, 9.439, 7.243], [9.946, 0.669, 16.883], [9.618, 2.504, 9.61], [7.905, 9.722, 8.45], [3.018, 6.541, 16.543], [9.821, 8.393, 6.433], [2.217, 10.335, 12.157], [0.039, 2.441, 10.91], [4.308, 3.884, 6.363], [2.368, 9.388, 9.724], [5.443, 6.484, 10.786], [9.495, 9.501, 8.78], [7.973, 9.884, 5.24], [5.726, 4.216, 5.64], [7.394, 2.097, 5.507], [3.8, 10.243, 7.468], [8.643, 4.557, 16.342], [7.485, 3.846, 7.557], [7.337, 5.752, 9.365], [7.238, 3.66, 5.944], [0.405, 1.994, 6.724], [8.18, 1.843, 10.086], [7.124, 4.746, 11.95], [1.698, 5.361, 7.71], [4.624, 6.932, 12.11], [2.68, 9.256, 8.091], [3.034, 3.731, 10.478], [2.34, 8.985, 11.338], [5.522, 3.841, 10.195], [7.784, 0.582, 7.57], [1.443, 4.853, 6.18], [3.001, 4.612, 5.669], [1.11, 5.164, 11.931], [8.394, 4.509, 5.165], [8.338, 4.94, 8.415], [3.43, 1.327, 7.364], [1.965, 6.646, 8.649], [0.536, 7.417, 8.706], [7.28, 0.721, 10.887], [4.382, 4.26, 7.967], [9.28, 4.138, 9.481], [0.031, 8.687, 7.836], [7.431, 8.528, 7.412], [3.808, 8.294, 11.746], [9.239, 2.101, 16.548], [5.84, 1.255, 11.473], [0.649, 3.451, 6.087], [0.347, 5.81, 5.376], [7.048, 9.977, 9.783], [4.195, 2.248, 6.276], [9.213, 5.822, 5.691], [9.158, 5.789, 7.318], [6.412, 5.21, 10.579], [9.852, 1.128, 5.843], [1.438, 6.492, 14.166], [9.086, 9.001, 14.951], [8.248, 0.815, 6.016], [3.086, 7.684, 8.031], [8.273, 8.459, 5.997], [10.147, 2.132, 8.119], [0.645, 6.619, 12.768], [4.19, 3.404, 9.336], [3.798, 1.894, 8.836], [9.288, 3.33, 15.463], [1.211, 7.849, 11.825], [8.171, 3.154, 14.285], [9.305, 1.111, 23.569], [5.382, 9.948, 24.27], [1.462, 4.102, 17.792], [4.108, 2.805, 25.467], [5.581, 6.268, 23.957], [5.08, 8.228, 19.99], [9.619, 8.062, 23.23], [3.978, 4.77, 21.375], [6.433, 0.497, 20.133], [9.678, 6.357, 18.418], [0.21, 3.472, 14.7], [3.001, 7.831, 25.214], [5.429, 4.481, 20.063], [1.213, 4.481, 23.774], [5.475, 2.735, 23.927], [7.935, 1.068, 25.105], [0.544, 6.477, 23.757], [3.296, 6.264, 19.992], [4.806, 2.667, 21.797], [3.0, 1.631, 21.306], [2.761, 4.484, 25.077], [3.562, 9.786, 25.662], [9.076, 3.871, 23.256], [7.493, 6.693, 22.854], [0.143, 2.679, 24.034], [4.826, 10.119, 19.289], [6.18, 8.216, 24.759], [7.03, 6.056, 25.455], [3.967, 4.388, 23.432], [6.496, 4.454, 23.55], [9.371, 4.235, 20.0], [8.895, 9.589, 25.068], [1.307, 8.426, 24.304], [8.527, 5.05, 21.677], [4.376, 1.7, 19.387], [7.754, 0.138, 21.606], [2.902, 2.909, 18.321], [8.156, 7.69, 24.629], [10.173, 5.954, 21.847], [9.304, 2.738, 25.587], [5.436, 1.037, 14.853], [1.63, 2.814, 25.639], [1.732, 6.24, 25.518], [1.285, 0.822, 24.099], [3.426, 10.12, 20.998], [6.704, 7.666, 21.163], [3.102, 9.721, 14.89], [4.321, 4.074, 17.467], [10.392, 9.918, 23.506], [4.035, 7.858, 23.556], [7.965, 8.952, 20.328], [4.151, 0.169, 16.216], [6.319, 0.125, 25.845], [8.198, 5.072, 18.334], [7.536, 6.106, 20.173], [1.223, 2.186, 22.079], [6.456, 9.301, 22.458], [3.306, 7.824, 21.425], [1.429, 9.765, 19.098], [3.298, 1.863, 16.614], [8.067, 4.382, 24.952], [3.041, 2.888, 13.748], [6.598, 1.007, 23.541], [2.656, 3.616, 20.361], [7.169, 3.212, 18.431], [6.829, 2.821, 25.435], [9.46, 6.114, 24.965], [3.985, 1.009, 23.591], [4.186, 6.096, 25.476], [6.168, 2.603, 20.081], [2.86, 1.204, 25.238], [3.13, 9.698, 18.036], [7.618, 8.728, 14.328], [8.861, 10.083, 16.243], [5.074, 3.084, 12.888], [2.241, 6.401, 22.298], [7.459, 6.244, 14.577], [9.956, 0.394, 18.508], [1.508, 8.197, 15.824], [9.406, 3.911, 12.315], [6.986, 6.418, 17.419], [10.406, 9.449, 14.176], [9.826, 10.39, 21.538], [8.634, 8.371, 18.062], [1.499, 0.949, 13.918], [2.417, 4.562, 15.396], [9.328, 7.591, 15.746], [0.943, 5.849, 19.76], [10.172, 2.065, 20.322], [0.505, 8.554, 17.898], [0.889, 0.501, 16.249], [1.585, 8.31, 20.435], [5.661, 4.466, 14.784], [7.838, 2.237, 21.212], [3.66, 5.576, 12.342], [4.666, 6.287, 18.073], [1.809, 1.298, 19.54], [5.586, 7.272, 13.335], [5.081, 6.474, 21.903], [5.642, 10.086, 17.463], [5.963, 9.821, 13.179], [6.165, 2.924, 16.27]]}, "structure_after_r2SCAN": {"cell_angstrom": [10.5, 10.5, 31.0], "elements": "O O O Si O O O Si Si Si O O O O Si O O O O O O O O O O Si Si O O O Si Si O Si O O Si O O O Si Si Si O Si O O Si O O O O O O O O Si O Si O O Si Si O Si O Si Si O Si O O O Hf O O Hf O O Hf O O O Hf O O Hf Hf Hf O O Hf Hf O O O Hf Hf O O O O O O O Hf O Hf Hf Hf O O O O O O O Hf O O Hf O O Hf O Hf O O O Hf Hf O Hf O O O O O O O O Hf Hf O O O La O La O La La O O O La La La O La La O O O O O O La O O O O La La", "tags": "100111011010110110000010100110101110001000001010011100100010110000110111221221111112122221112211212222122111121212221111221121111111212112222121111111111111111111111111111111", "positions_angstrom": [[7.735, 0.15, 12.2], [8.244, 7.063, 5.155], [1.873, 1.411, 6.974], [2.6, 5.163, 11.211], [9.658, 6.55, 12.846], [2.617, 6.249, 10.032], [1.326, 9.439, 7.243], [10.719, 1.166, 16.633], [9.568, 2.484, 9.595], [7.905, 9.722, 8.45], [3.05, 6.814, 16.593], [9.821, 8.393, 6.433], [2.554, 10.469, 12.167], [0.032, 2.475, 10.887], [4.308, 3.884, 6.363], [2.406, 9.469, 9.71], [5.451, 6.528, 10.722], [9.495, 9.501, 8.78], [7.973, 9.884, 5.24], [5.726, 4.216, 5.64], [7.394, 2.097, 5.507], [3.8, 10.243, 7.468], [8.906, 4.983, 15.932], [7.485, 3.846, 7.557], [7.351, 5.802, 9.316], [7.238, 3.66, 5.944], [0.405, 1.994, 6.724], [8.159, 1.814, 10.05], [7.14, 4.801, 11.855], [1.698, 5.361, 7.71], [4.726, 6.997, 12.091], [2.68, 9.256, 8.091], [3.037, 3.784, 10.45], [2.477, 9.114, 11.329], [5.537, 3.881, 10.127], [7.784, 0.582, 7.57], [1.443, 4.853, 6.18], [3.001, 4.612, 5.669], [1.118, 5.362, 11.83], [8.394, 4.509, 5.165], [8.338, 4.94, 8.415], [3.43, 1.327, 7.364], [1.965, 6.646, 8.649], [0.536, 7.417, 8.706], [7.17, 0.719, 10.835], [4.382, 4.26, 7.967], [9.269, 4.134, 9.482], [0.031, 8.687, 7.836], [7.431, 8.528, 7.412], [3.891, 8.337, 11.726], [10.238, 2.691, 16.349], [5.689, 1.256, 11.259], [0.649, 3.451, 6.087], [0.347, 5.81, 5.376], [7.03, 9.951, 9.755], [4.195, 2.248, 6.276], [9.213, 5.822, 5.691], [9.158, 5.789, 7.318], [6.4, 5.255, 10.504], [9.852, 1.128, 5.843], [1.626, 6.738, 14.024], [9.265, 9.773, 14.732], [8.248, 0.815, 6.016], [3.086, 7.684, 8.031], [8.273, 8.459, 5.997], [10.147, 2.132, 8.119], [0.752, 6.811, 12.687], [4.189, 3.409, 9.325], [3.798, 1.894, 8.836], [9.62, 3.699, 15.227], [1.255, 8.083, 11.773], [8.436, 3.1, 14.272], [10.154, 1.776, 23.153], [6.23, 10.613, 23.854], [1.848, 4.433, 17.984], [4.956, 3.47, 25.052], [6.429, 6.934, 23.541], [5.928, 8.852, 19.384], [10.448, 8.735, 22.798], [5.034, 5.343, 20.955], [7.146, 0.976, 19.789], [10.191, 6.714, 17.695], [0.351, 4.012, 14.222], [3.85, 8.496, 24.798], [6.706, 5.074, 19.869], [2.062, 5.146, 23.359], [6.323, 3.4, 23.511], [8.783, 1.734, 24.69], [1.392, 7.142, 23.341], [4.087, 6.788, 19.681], [5.735, 3.281, 21.447], [3.819, 2.249, 21.094], [3.609, 5.149, 24.661], [4.41, 10.451, 25.247], [9.892, 4.548, 22.809], [8.3, 7.388, 22.404], [0.991, 3.344, 23.618], [5.418, 10.793, 18.955], [7.029, 8.882, 24.343], [7.878, 6.721, 25.039], [4.816, 5.053, 23.016], [7.344, 5.119, 23.134], [9.876, 4.886, 19.592], [9.744, 10.254, 24.652], [2.155, 9.091, 23.889], [9.293, 5.808, 21.297], [5.117, 2.336, 19.176], [8.69, 0.717, 21.171], [3.572, 3.513, 18.216], [9.004, 8.355, 24.213], [11.015, 6.583, 21.366], [10.152, 3.403, 25.171], [5.298, 1.432, 14.439], [2.478, 3.479, 25.224], [2.58, 6.905, 25.102], [2.134, 1.487, 23.683], [4.18, 10.677, 20.714], [7.459, 8.39, 20.711], [3.851, 9.589, 14.944], [4.971, 4.689, 17.474], [11.241, 10.584, 23.09], [4.883, 8.523, 23.14], [8.875, 9.618, 19.95], [4.108, 0.666, 16.002], [7.167, 0.79, 25.429], [8.645, 5.556, 18.012], [8.45, 6.994, 19.668], [2.0, 2.883, 21.726], [7.322, 9.954, 22.061], [4.068, 8.37, 21.112], [1.981, 10.306, 19.063], [3.66, 2.589, 16.409], [8.916, 5.047, 24.537], [2.981, 3.211, 13.419], [7.447, 1.672, 23.125], [3.582, 4.179, 20.211], [7.826, 3.596, 17.964], [7.677, 3.486, 25.02], [10.308, 6.779, 24.549], [4.833, 1.674, 23.176], [5.034, 6.762, 25.06], [7.046, 3.081, 19.734], [3.709, 1.87, 24.822], [3.62, 10.134, 17.881], [7.72, 9.381, 14.537], [9.446, 10.723, 16.124], [5.172, 3.127, 12.786], [3.096, 7.086, 22.134], [7.94, 6.94, 14.562], [10.795, 0.973, 18.24], [1.875, 8.484, 15.609], [9.352, 4.201, 12.223], [7.46, 6.977, 17.02], [10.308, 10.404, 13.754], [10.85, 11.018, 21.074], [9.215, 8.779, 17.783], [1.374, 1.51, 13.129], [2.786, 4.796, 15.141], [9.778, 8.313, 15.296], [1.557, 6.607, 19.091], [11.049, 2.884, 19.871], [1.081, 8.911, 17.904], [1.628, 0.772, 15.923], [2.302, 8.799, 20.262], [5.379, 4.492, 14.655], [8.77, 2.677, 20.72], [3.707, 5.673, 12.323], [5.123, 6.947, 17.598], [2.625, 1.843, 19.338], [5.773, 7.35, 13.247], [5.919, 7.158, 21.471], [5.843, 11.302, 17.044], [5.741, 9.958, 13.2], [6.405, 3.096, 16.051]]}, "run_times": ["melt and quench of 2 cells with the learned potential PET-MAD, 64 runs (174 atoms): 2,395 to 6,739 s each on 4 vCPUs (AMD EPYC, Intel Xeon).", "r²SCAN relaxation, 128 runs (174 atoms): 139 to 1,175 s each on 16 vCPUs (AMD EPYC, Intel Xeon).", "HSE06 single point, 4 runs (174 atoms): 492 to 1,382 s each on 16 vCPUs (AMD EPYC, Intel Xeon)."]}